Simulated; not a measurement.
{"formula": "LuMnO3", "space_group": "P6_3cm", "property": "relaxed structure and ground state", "method": {"name": "BEEF-vdW", "program": "VASP 6.6.1", "in_general": "The crystal is relaxed with density functional theory in VASP, a plane-wave PAW code, using BEEF-vdW, a nonlocal van der Waals functional that was trained on molecules, solids and surfaces, with spin. DFT starts from a learned potential's guess (PET-MAD or PET-OMat) where that lies near the starting structure, and from the starting structure too where the guess goes far. A few collinear magnetic orders are tried wherever a moment survives, and the relaxation keeps the starting symmetry unless such an order lowers it. All this is at 0 K, for perfectly ordered crystals, without zero-point energy, spin–orbit coupling or a Hubbard U. VASP gives the energies, forces and stresses, and our own optimiser moves the atoms and the cell, with the stress corrected for the finite cutoff."}, "structure": {"cell": {"a": 6.1, "c": 11.508}, "sites": [["Lu", "2a", 0, 0, 0], ["Lu", "4b", "1/3", "2/3", 0.0462], ["Mn", "6c", 0.3337, 0, 0.2764], ["O", "2a", 0, 0, 0.3017], ["O", "4b", "1/3", "2/3", 0.255], ["O", "6c", 0.305, 0, 0.112], ["O", "6c", 0.3615, 0, 0.4401]], "relaxed_in": "BEEF-vdW", "starting_structure": "a measured one from the Crystallography Open Database", "before_relaxation": {"space_group": "P6_3cm", "cell": {"a": 6.038, "c": 11.361}, "sites": [["Lu", "2a", 0, 0, 0], ["Lu", "4b", "1/3", "2/3", 0.0436], ["Mn", "6c", 0.3355, 0, 0.2747], ["O", "2a", 0, 0, 0.3024], ["O", "4b", "1/3", "2/3", 0.2549], ["O", "6c", 0.307, 0, 0.1097], ["O", "6c", 0.3614, 0, 0.4377]]}}, "values": {"volume_Å3_per_atom": 12.36, "density_g_per_cm3": 7.47, "formation_energy_eV_per_atom": -2.708, "band_gap_eV": 0.64, "least_direct_gap_eV": 0.64, "magnetic_order": "ferrimagnetic", "net_spin_moment_μB_per_formula_unit": 1.33, "largest_atomic_spin_moment_μB": 3.14}, "measured": ["Measured at 293 K: a = 6.038 Å and c = 11.361 Å (Acta Crystallographica E, 2001; COD 2200582). The relaxed volume is 3.4% larger. In the measured cell, the relaxed fractional coordinates put every atom within 0.03 Å of its measured place."], "notes_on_the_results": {"notes": ["Relaxed LuMnO₃: space group P6_3cm, 30 atoms in the primitive cell, 12.36 Å³ per atom, 7.47 g/cm³", "Neighbours: Lu1 and Lu2 have 7 O at 2.26 to 2.40 Å. Mn has 5 O at 1.89 to 2.06 Å [MnO₅ trigonal bipyramid]. O1 and O2 have 3 Mn at 2.05 to 2.06 Å and 1 Lu at 2.28 to 2.40 Å. O3 and O4 have 1 Mn at 1.89 to 1.90 Å and 3 Lu at 2.26 to 2.31 Å. The shortest Lu–Mn distance is 3.28 Å, Mn–Mn 3.52 Å and Lu–Lu 3.52 Å.", "Formation energy: −2.708 eV per atom, from hcp Lu (space group P6_3/mmc), α-Mn (space group I-43m, taken as ferrimagnetic, unlike the real metal) and O₂ molecules.", "Magnetism: undecided, since the lowest states are too close to rank with confidence. One has opposed spins and no net moment, and the results here are for another, which is ferrimagnetic, with a net moment of 1.33 μB per formula unit (μ₀M = 0.251 T). Spins are opposed in 2/3 of the Mn–Mn pairs at 3.52 Å. The moments within atomic spheres, whose radii are about 0.4 of each atom's shortest bond and so grow with it, are Mn 3.14 and −3.05 μB.", "This is the lowest state found from 11 collinear starts. On the structure relaxed from parallel spins, rougher runs with fewer k-points give the states these energies in meV per Mn, by the share of Mn–Mn pairs that are opposed: this order (2/3 at 3.54 Å, 4/9 at 6.10 Å and none at 6.13 Å), −48; 2/3 at 3.54 Å, 5/9 at 6.10 Å and none at 6.13 Å, −48; 2/3 at 3.54 Å, 2/3 at 6.10 Å and 2/3 at 6.13 Å, −45; 4/9 at 3.54 Å, 7/9 at 6.10 Å and 2/3 at 6.13 Å, −28; parallel, 0. With each relaxed and with the full k-points, this state lies 52 meV per Mn below parallel spins. The list leaves out further states, from −25 up. In the list, the state at 0 is a metal.", "Band gap (BEEF-vdW): 0.64 eV, direct, at Γ. Both edges belong to the majority spin. The valence bands are as high at a point near k = (0.17, 0, 0), to within 0.01 eV. Here k is in the reciprocal axes of the conventional cell."], "on_the_method": {"caveats": ["Its ground state is ferrimagnetic by opposed spins, unequal in size or number, on sites that are all alike in the starting structure."]}}, "run_times": {"this_calculation": ["VASP, BEEF-vdW single point, 19 runs (spin-polarised): from 3.1 min (30 atoms, 18 k-points, light settings) to 82 min (60 atoms, 54 k-points) on 32 vCPUs, summing to 7.2 h.", "The learned potential PET-OMat, finite-difference Hessian to precondition DFT's relaxation, 4 runs: from 12 s (30 atoms) to 24 s (60 atoms) on 4 vCPUs (AMD EPYC), summing to 75 s.", "VASP, BEEF-vdW relaxation, 4 runs (spin-polarised): from 19 min (30 atoms, 32 k-points, 3 steps) to 3.3 h (60 atoms, 16 k-points, 6 steps) on 32 vCPUs, summing to 5.7 h.", "VASP, BEEF-vdW single point with band energies (30 atoms, 108 k-points, bands at 89 k-points, spin-polarised): 67 min on 32 vCPUs (AMD EPYC).", "Together these used 449 vCPU-hours."]}}